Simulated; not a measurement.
{"formula": "Ce3CdAlS7", "space_group": "P6_3", "property": "surface energy and band edges", "of": {"face": "(2 0 -2 1)", "terminations": ["S, with 2 S at 0.19 Å beneath it as cut", "2 S, with CdS at 0.18 Å, 2 S at 0.38 Å and S at 0.65 Å beneath it as cut"]}, "method": {"name": "r²SCAN on a slab", "program": "dft"}, "notes": ["The slab's two sides differ, so its energy and stress are their means, and any pair of numbers is in the order of the terminations.", "The slab is bare and stoichiometric. A learned potential (PET-OMat) chose its cut.", "The remaining notes are on the crystal's structure and ground state.", "r²SCAN leaves the 4f electron of trivalent Ce at the Fermi level, which can make an insulator a metal. A partly filled 4f shell has several states in r²SCAN, and a calculation can end in one that is up to 0.1 eV per atom above the lowest.", "r²SCAN can choose the wrong magnetic order, or give one to a crystal that really has none."], "caution": "Some of these results are doubtful; see the notes after them.", "structure": {"cell": {"a": 10.148, "c": 6.204}, "sites": [["Ce", "6c", 0.142, 0.3783, 0], ["Cd", "2a", 0, 0, 0.2911], ["Al", "2b", "1/3", "2/3", 0.421], ["S", "2b", "1/3", "2/3", 0.782], ["S", "6c", 0.0985, 0.2502, 0.556], ["S", "6c", 0.1018, 0.5809, 0.2712]], "relaxed_in": "r²SCAN", "starting_structure": "a calculated one from the Materials Project", "slab": {"atoms": 120, "thickness_A": 17.9, "surface_cell": {"a": 10.15, "b": 16.03, "gamma": 71.5}}}, "values": {"mean_surface_energy_J_per_m2": null, "ionisation_energy_eV": null, "electron_affinity_eV": null}, "ground_state": {"method": "r²SCAN", "program": "dft", "energy_above_hull_meV_per_atom": 20, "magnetic_order": "ferromagnetic", "kind_of_order_is_decided_in_this_method": false}, "notes_on_the_results": {"notes": ["Those differ slightly, which adds to the error of any difference between the runs, and can by itself fail a check.", "As cut, the slab has an electric field inside, from a polar cut or from charge that passes between its sides, and it wasn't relaxed. Another termination of this face needn't have one. Such a field tilts a slab's levels, and makes its energy depend on its thickness. So its figures are unreliable, and none is given as a value.", "The cut breaks 13.0 Ce–S (2.84 to 3.63 Å), 1.9 Cd–S (2.65 to 2.76 Å) and 0.6 Al–S (2.26 Å) bonds per nm², besides 0.6 Cd–Cd (3.10 Å) contacts, for the two new faces together.", "The remaining notes are on the crystal's structure and ground state.", "The magnetic order is undecided, since the runs disagree on how the lowest states rank.", "Beside the open 4f shell of trivalent Ce, the gap in r²SCAN usually opens at the 4f levels, and one of this size was typically a third of HSE06's in our tests."], "on_the_method": {"known_error": "None applies, since it gives no value."}}, "run_times": {"this_property": ["The learned potential PET-OMat, first guess at the structure, which DFT may not use (24 atoms): 9 s on 4 vCPUs (AMD EPYC).", "The learned potential PET-OMat, screening and relaxations of candidate slabs, 4 runs: from 2.1 min (at most 96 atoms, 1 face) to 7.2 min (at most 96 atoms, 12 faces) on 16 vCPUs, summing to 15 min.", "r²SCAN single point, 5 runs (spin-polarised): from 3.4 min (24 atoms, 60 k-points) to 33 min (120 atoms, 6 k-points, cell with vacuum) on 16 vCPUs, summing to 77 min.", "r²SCAN single point, 5 runs (spin-polarised, cell with vacuum): from 23 min (72 atoms, 54 k-points) to 1.8 h (120 atoms, 24 k-points) on 32 vCPUs (Intel Xeon), summing to 4.6 h.", "r²SCAN single point (24 atoms, 456 k-points, spin-polarised): 45 s on one H100 GPU.", "r²SCAN relaxation in a fixed cell, 2 runs (72 atoms, spin-polarised, cell with vacuum): 22 min (12 k-points, 6 steps) and 76 min (6 k-points, 28 steps) on 16 vCPUs (Intel Xeon).", "r²SCAN relaxation in a fixed cell (120 atoms, 12 k-points, spin-polarised, cell with vacuum, 7 steps): 47 min on 32 vCPUs (Intel Xeon).", "r²SCAN single point with band energies (120 atoms, 24 k-points, bands at 14 k-points, spin-polarised, cell with vacuum): 86 min on 32 vCPUs (Intel Xeon).", "HSE06 single point with band energies (24 atoms, 16 k-points, bands at 4 k-points, spin-polarised): 38 min on 16 vCPUs (AMD EPYC).", "r²SCAN single point with band energies (24 atoms, 16 k-points, bands at 1 k-point, spin-polarised): 14 min on 4 vCPUs (AMD EPYC).", "r²SCAN single point with band energies (24 atoms, 45 k-points, bands at 1 k-point, spin-polarised): 14 min on 16 vCPUs (Intel Xeon).", "HSE06 single point, with its SCF unconverged, 2 runs (72 atoms, 4 k-points, spin-polarised, cell with vacuum): 95 min to 2.3 h each on 32 vCPUs (Intel Xeon).", "r²SCAN single point, with its SCF unconverged (24 atoms, 60 k-points, spin-polarised): 18 min on 4 vCPUs (AMD EPYC 9R45).", "r²SCAN single point, with its SCF unconverged, 5 runs (spin-polarised): from 31 min (72 atoms, 9 k-points, cell with vacuum) to 2.5 h (72 atoms, 36 k-points, cell with vacuum) on 16 vCPUs, summing to 5.3 h.", "r²SCAN single point, 3 runs (spin-polarised): from 11 min (24 atoms, 54 k-points) to 91 min (48 atoms, 15 k-points, cell with vacuum) on 16 vCPUs, summing to 2.1 h.", "r²SCAN single point, 2 runs (spin-polarised): 2.1 h (24 atoms, 432 k-points) and 3.5 h (72 atoms, 9 k-points, cell with vacuum) on 32 vCPUs (Intel Xeon).", "r²SCAN relaxation in a fixed cell, with its SCF unconverged (48 atoms, 12 k-points, spin-polarised, cell with vacuum): 24 min on 16 vCPUs (Intel Xeon).", "r²SCAN relaxation in a fixed cell (48 atoms, 12 k-points, spin-polarised, cell with vacuum, 8 steps): 2.2 h on 32 vCPUs (Intel Xeon).", "r²SCAN single point, unfinished (72 atoms, 9 k-points, spin-polarised, cell with vacuum): 5.0 h on 32 vCPUs (Intel Xeon).", "r²SCAN single point, out of memory (72 atoms, 36 k-points, spin-polarised, cell with vacuum): 3 s on 32 vCPUs (Intel Xeon).", "r²SCAN single point with band energies, with its SCF unconverged (24 atoms, 45 k-points, bands at 1 k-point, spin-polarised): 10 min on 16 vCPUs (Intel Xeon).", "Together these used 948 vCPU-hours and 45 s of an H100.", "These runs were for 6 cuts of its faces together."]}}